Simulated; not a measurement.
{"formula": "SrZn(AsO4)(OH)", "space_group": "P2_12_12_1", "property": "orbital make-up of the electronic states", "method": {"name": "r²SCAN, with Löwdin's projections of the states", "program": "our DFT code", "known_error": "In our tests on 61 crystals, our DFT code and VASP agreed within 0.05 eV on a centre and 1 point on a share nine times in ten, but another choice of orbitals often changes a share by 10 to 60% of itself, and typically moves a centre by 0.1 eV, or by 0.3 for an early metal's d and 0.7 for a metal's p."}, "notes": ["Our DFT code projects the states on free atoms' orbitals, made orthogonal by Löwdin's method, and our own script averages over energy, so counts and shares are approximate.", "A shell's centre is the mean energy of the middle 80% of its filled states, over all its element's atoms, and its marks are the means around their 10% and 90% points. Its count includes its share of the bonds, so a formally empty shell has one too.", "What a shell has below the lowest energy that is counted, as in the 2s bands of N, O and F, is left out, so its count can be short.", "In our tests against measurement (in arXiv:1505.05245 and arXiv:2007.11150), r²SCAN put the d states of Zn and Cd 1.6 to 3.2 eV too high.", "Energies are from the valence-band top, and states are counted down to −12 eV, or −17 for Zn 3d and As 4s. A shell may have gaps between its marks, so its centre is a mean and needn't be a level. Weight in a distant band can pull a mark far out, and the centre too.", "The shares of the highest filled and the lowest empty state are means over any states that are degenerate with them. Those within 0.3 eV can differ, since a flatter band nearby can outweigh that state.", "The empty d shell of Sr is projected on for the shares, and not for the counts.", "The d shell of Sr is wide enough to take in part of the neighbours' states, so its weight in the filled states can be too high.", "The remaining notes are on the crystal's structure and ground state.", "The gap in r²SCAN is typically 20 to 30% too narrow, by our tests."], "caution": "Some of these results are doubtful; see the notes after them.", "structure": {"cell": {"a": 6.035, "b": 7.656, "c": 9.276}, "sites": [["Sr", "4a", 0.0278, 0.1341, 0.1687], ["Zn", "4a", 0.2345, 0.268, 0.5094], ["H", "4a", 0.0144, 0.0031, 0.4917], ["As", "4a", 0.0136, 0.6217, 0.6841], ["O", "4a", 0.005, 0.1115, 0.4365], ["O", "4a", 0.0096, 0.9462, 0.9293], ["O", "4a", 0.0671, 0.7917, 0.5728], ["O", "4a", 0.2288, 0.1457, 0.725], ["O", "4a", 0.2392, 0.6078, 0.7931]], "relaxed_in": "r²SCAN", "starting_structure": "a calculated one from the Materials Project"}, "values": {"filled_shells": {"Zn 3d": {"electrons_per_atom": 9.9, "centre_eV": -4.16, "lower_mark_eV": -5.4, "upper_mark_eV": -2.1}, "H 1s": {"electrons_per_atom": 0.3, "centre_eV": -6.26, "lower_mark_eV": -7.4, "upper_mark_eV": -3.6}, "As 4s": {"electrons_per_atom": 0.5, "centre_eV": -8.59, "lower_mark_eV": -8.8, "upper_mark_eV": -7.2}, "As 4p": {"electrons_per_atom": 1.2, "centre_eV": -4.78, "lower_mark_eV": -5.8, "upper_mark_eV": -3.0}, "O 2p": {"electrons_per_atom": 5.1, "centre_eV": -2.7, "lower_mark_eV": -6.1, "upper_mark_eV": -0.8}}, "shares_within_0.3_eV_of_the_valence_band_top_percent": {"O 2p": 75, "Zn 3d": 21, "Sr 4d": 1, "the rest": 2}, "shares_within_0.3_eV_of_the_conduction_band_bottom_percent": {"O 2p": 15, "As 4s": 15, "H 1s": 2, "Sr 4d": 1, "Zn 3d": 1, "the rest": 65}, "shares_of_the_highest_filled_state_percent": {"O 2p": 76, "Zn 3d": 22, "Sr 4d": 1, "the rest": 2}, "shares_of_the_lowest_empty_state_percent": {"As 4s": 14, "O 2p": 13, "H 1s": 2, "Zn 3d": 1, "Sr 4d": 1, "the rest": 69}}, "ground_state": {"method": "r²SCAN", "program": "our DFT code", "energy_above_hull_meV_per_atom": 0, "magnetic_order": "none"}, "notes_on_the_results": {"notes": ["The rest of the states lies in shells that aren't named, such as most elements' outer s, or in no orbital, as between the atoms. At the conduction-band bottom it is so large that the named shells are a poor description. Most metals' empty p shells aren't projected on, so their neighbours' counts and shares take in part of that weight."]}, "run_times": {"this_property": ["Our DFT code, r²SCAN single point with density of states, 2 runs (36 atoms, 48 k-points, 432-point k-mesh for the density of states): 2.1 to 2.2 min each on 16 vCPUs (AMD EPYC).", "Of these, the runs added for the analysis of the shells (methods run: r²SCAN) used 36 vCPU-minutes.", "Of these, the runs added for the analysis of the band edges (methods run: r²SCAN) used 34 vCPU-minutes.", "A calculation may also rest on runs that weren't added for it."]}}